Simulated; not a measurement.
{"formula": "Sr2Sn(OH)8", "space_group": "P2_1/c", "property": "relaxed structure and formation energy", "method": {"name": "r²SCAN+rVV10", "program": "dft", "known_error": "On layered crystals in our tests, it missed measured formation enthalpies by 0.08 eV per atom and volumes by 1.9% on average. Its competing phases and elements may have used one too. Put on one zero, their energies agreed within 0.13 meV per atom in nine of ten, but about one magnetic run in fifty ended in another state."}, "notes": ["The values with spin–orbit coupling rest on a further run, with no atom moved. All the others leave it out.", "The hull is built from a list of measured and predicted phases of these elements, in the same method. Most of those were relaxed by a learned potential and then loosely by DFT, which in a few left the potential's cell as it was.", "The formation energy leaves out zero-point energy, which matters with so much hydrogen.", "A label such as O1 counts that element's sites, in the structure's order.", "The gap in r²SCAN+rVV10 is typically 20 to 30% too narrow, by our tests."], "caution": "Some of these results are doubtful; see the notes after them.", "structure": {"cell": {"a": 6.816, "b": 10.601, "c": 5.824, "beta": 115.85}, "sites": [["Sr", "4e", 0.2915, 0.1187, 0.6463], ["Sn", "2a", 0, 0, 0], ["O", "4e", 0.0901, 0.1775, 0.9252], ["O", "4e", 0.1021, 0.5726, 0.2418], ["O", "4e", 0.3058, 0.5203, 0.7881], ["O", "4e", 0.4356, 0.7347, 0.4409], ["H", "4e", 0.0417, 0.7237, 0.6792], ["H", "4e", 0.2221, 0.6327, 0.3383], ["H", "4e", 0.3267, 0.6082, 0.8518], ["H", "4e", 0.5738, 0.2098, 0.2237]], "relaxed_in": "r²SCAN+rVV10", "before_relaxation": {"source": "a calculated one from the Materials Project", "space_group": "P2_1/c", "cell": {"a": 6.864, "b": 10.508, "c": 6.17, "beta": 112.22}, "sites": [["Sr", "4e", 0.2834, 0.1336, 0.6371], ["Sn", "2a", 0, 0, 0], ["O", "4e", 0.0471, 0.1872, 0.9125], ["O", "4e", 0.1335, 0.5618, 0.2672], ["O", "4e", 0.2974, 0.5039, 0.7843], ["O", "4e", 0.4952, 0.6873, 0.445], ["H", "4e", 0.0834, 0.7365, 0.6271], ["H", "4e", 0.2658, 0.6153, 0.3512], ["H", "4e", 0.3043, 0.5913, 0.8436], ["H", "4e", 0.4573, 0.1251, 0.1432]]}}, "values": {"formation_energy_eV_per_atom": -1.709, "energy_above_hull_meV_per_atom": 38, "cohesive_energy_eV_per_atom": 4.28, "band_gap_eV": 4.55, "gap_is_direct": false, "least_direct_gap_eV": 4.63, "density_g_per_cm3": 3.77, "volume_Å3_per_atom": 9.96, "magnetic_order": "none", "formation_energy_with_spin_orbit_eV_per_atom": -1.708, "band_gap_with_spin_orbit_eV": 4.55, "least_direct_gap_with_spin_orbit_eV": 4.63, "dimensions_of_bonding": 3, "is_polar": false, "nearest_neighbours_Å": {"O–H": 0.97, "Sn–O": 2.04, "Sr–O": 2.58}, "neighbours": {"Sr": "8 O at 2.58 to 2.80 Å", "Sn": "6 O (2 at 2.04, 2 at 2.06 and 2 at 2.08 Å) [SnO₆ octahedron]", "O1, O2 and O3": "1 H at 0.97 to 0.99 Å, 1 Sn at 2.04 to 2.08 Å and 2 Sr at 2.58 to 2.80 Å", "O4": "1 H at 0.97 Å and 2 Sr at 2.62 and 2.64 Å (Sr–O–Sr 100°)", "H1 and H4": "1 O at 0.97 Å, facing 1 O at 2.07 to 2.20 Å (O–H···O 131 to 147°)", "H2": "1 O at 0.99 Å, facing 1 O at 1.70 Å (O–H···O 167°)", "H3": "1 O at 0.99 Å, facing 1 O at 1.80 Å (O–H···O 162°)"}, "shortest_distances_of_other_pairs_Å": {"Sr–Sn": 3.63}, "lowest_mixture_of_other_formulas": [{"formula": "SrSn(OH)6", "space_group": "P2_1/c", "share_of_atoms": 0.491, "formation_energy_eV_per_atom": -1.635, "structure_is_from": "the Materials Project"}, {"formula": "Sr(OH)2·H2O", "space_group": "Pmc2_1", "share_of_atoms": 0.421, "formation_energy_eV_per_atom": -1.678, "structure_is_from": "the Materials Project"}, {"formula": "SrSnO3", "space_group": "Pnma", "share_of_atoms": 0.088, "formation_energy_eV_per_atom": -2.567, "structure_is_from": "the Materials Project"}], "energy_above_that_mixture_meV_per_atom": 26}, "measured": ["Measured: volume 9.86 Å³/atom (diffraction)."], "notes_on_the_results": {"notes": ["DFT reaches this structure both by itself and after a learned potential has taken the relaxation's first steps. No distortion of lower symmetry was looked for, except any that an order of spins or orbitals brings, so the crystal may be unstable against one.", "The crystal's relaxation moved far from the starting structure.", "Through its 8 O, Sr shares edges with 4 Sr and 2 Sn, and corners with 2 Sn. Through its 6 O, Sn shares edges with 4 Sr, and corners with 4 Sr.", "The formation energy is relative to fcc Sr (ferromagnetic in r²SCAN+rVV10, unlike the real metal; the moments lower that metal by about 8 meV per Sr atom), grey Sn, O₂ molecules and H₂ molecules.", "The crystal lies 38 meV per atom above another structure of this formula, a measured one (COD 1522227) in space group P2_1/c too but with its atoms arranged differently. That structure has a formation energy of −1.747 eV per atom and 9.7 Å³ per atom, and is listed with 38 atoms in its primitive cell. On its own mesh of k-points, that structure's gap is 4.6 eV in r²SCAN+rVV10.", "No moments survive from a start with parallel spins.", "The band gap is indirect, from the zone-boundary point k = (0.5, 0, 0) to Γ. The least direct gap lies at Γ. Here k is in the reciprocal axes of the conventional cell."]}, "run_times": {"relaxation_and_ground_state": ["The learned potential PET-MAD, first guess at the structure, which DFT may not use (38 atoms): 17 s on 4 vCPUs (Intel Xeon).", "r²SCAN+rVV10 single point, 3 runs (38 atoms): from 10 s (32 k-points, spin-polarised) to 14 s (108 k-points) on 16 vCPUs (AMD EPYC), summing to 37 s.", "r²SCAN+rVV10 single point (38 atoms, 18 k-points): 12 s on 4 vCPUs (AMD EPYC).", "r²SCAN+rVV10 relaxation, 3 runs (38 atoms): from 7 s (18 k-points, 2 steps) to 21 s (20 k-points, 12 steps) on 16 vCPUs (AMD EPYC), summing to 47 s.", "r²SCAN+rVV10 single point with band energies, 2 runs (38 atoms, 32 k-points): 8 s (bands at 11 k-points) and 18 s (bands at 75 k-points) on 16 vCPUs (AMD EPYC).", "r²SCAN+rVV10+SOC single point with band energies (38 atoms, 18 k-points, bands at 13 k-points): 20 s on 16 vCPUs (AMD EPYC).", "Together these used 37 vCPU-minutes."]}}